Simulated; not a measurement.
{"formula": "C18H14F2N2Si", "space_group": "P-1", "property": "effective masses", "method": {"name": "r²SCAN+rVV10 without spin–orbit coupling or phonons, as the bare bands' conductivity masses, averaged over each edge's carriers at 300 K", "program": "The DFT code and BoltzTraP2 26.3.1"}, "notes": ["A carrier's mass is the harmonic mean over directions.", "The distance to the next band is the least at one k-point, among the states within 0.1 eV of the edge.", "A density-of-states mass gives the effective density of states at 300 K, and can lie under the conductivity mass where a band isn't parabolic.", "Coordinates of k are in the reciprocal axes of the conventional cell.", "The remaining notes are on the crystal's structure and ground state.", "In a crystal of molecules, the gap in r²SCAN+rVV10 was typically 35 to 45% narrower than by G₀W₀ in our tests."], "structure": {"cell": {"a": 8.339, "b": 8.977, "c": 10.812, "alpha": 104.87, "beta": 106.83, "gamma": 93.61}, "sites": [["N", "2i", 0.2039, 0.4584, 0.3308], ["N", "2i", 0.2511, 0.4558, 0.4518], ["H", "2i", 0.0299, 0.9093, 0.5413], ["H", "2i", 0.0512, 0.372, 0.0711], ["H", "2i", 0.0708, 0.9071, 0.7739], ["H", "2i", 0.0906, 0.143, 0.9053], ["H", "2i", 0.2109, 0.7018, 0.8607], ["H", "2i", 0.2379, 0.5974, 0.0625], ["H", "2i", 0.242, 0.1911, 0.7773], ["H", "2i", 0.2986, 0.4891, 0.7048], ["H", "2i", 0.2742, 0.0913, 0.5508], ["H", "2i", 0.308, 0.9785, 0.9795], ["H", "2i", 0.4316, 0.2694, 0.387], ["H", "2i", 0.4489, 0.8612, 0.4803], ["H", "2i", 0.4782, 0.0413, 0.2202], ["H", "2i", 0.5128, 0.6569, 0.0294], ["Si", "2i", 0.1209, 0.6938, 0.3106], ["C", "2i", 0.0882, 0.8165, 0.5752], ["C", "2i", 0.1139, 0.8168, 0.7087], ["C", "2i", 0.1355, 0.6991, 0.4868], ["C", "2i", 0.144, 0.2991, 0.1026], ["C", "2i", 0.1672, 0.1701, 0.0101], ["C", "2i", 0.191, 0.701, 0.7569], ["C", "2i", 0.2092, 0.5818, 0.5374], ["C", "2i", 0.2397, 0.5822, 0.6711], ["C", "2i", 0.2386, 0.3324, 0.2387], ["C", "2i", 0.2874, 0.0775, 0.0522], ["C", "2i", 0.3227, 0.7251, 0.2744], ["C", "2i", 0.3432, 0.668, 0.1475], ["C", "2i", 0.359, 0.2393, 0.2812], ["C", "2i", 0.3634, 0.2138, 0.7631], ["C", "2i", 0.3837, 0.1128, 0.1878], ["C", "2i", 0.3812, 0.1577, 0.6361], ["C", "2i", 0.4624, 0.8135, 0.3815], ["C", "2i", 0.4984, 0.7, 0.1285], ["F", "2i", 0.0328, 0.4089, 0.8181], ["F", "2i", 0.0546, 0.8626, 0.312]], "relaxed_in": "r²SCAN+rVV10", "starting_structure": "a measured one from the Crystallography Open Database"}, "values": {"electron_mass_mₑ": 8.3, "electron_masses_by_direction_mₑ": {"at 5° from [011]": 4.9, "at 7° from [110]": 7.3, "at 23° from [1−11]": 48}, "electron_density_of_states_mass_mₑ": 7.1, "effective_density_of_conduction_states_at_300_K_per_cm3": 4.7e+20, "conduction_bottom_at": "zone-boundary point k = (0.5, −0.5, 0)", "distance_to_the_next_conduction_band_eV": 0.1, "hole_mass_mₑ": 16, "hole_masses_by_direction_mₑ": {"at 17° from the normal to the ab plane": 8.9, "at 15° from [110]": 19, "at 20° from [1−10]": 36}, "hole_density_of_states_mass_mₑ": 9.1, "effective_density_of_valence_states_at_300_K_per_cm3": 6.8e+20, "valence_top_at": "zone-boundary point k = (0, 0.5, −0.5)", "distance_to_the_next_valence_band_eV": 0.01}, "ground_state": {"method": "r²SCAN+rVV10", "program": "dft", "energy_above_hull_meV_per_atom": 256, "magnetic_order": "none"}, "notes_on_the_results": {"notes": ["The remaining notes are on the crystal's structure and ground state.", "Its volume ends 5% smaller than in the measured structure from which it began. The calculation leaves out thermal and zero-point expansion."], "on_the_method": {"known_error": "We have no test on crystals of molecules or on bands as narrow as its electrons' and holes', whose masses depend strongly on the functional, and whose real carriers often hop as small polarons."}}, "run_times": {"this_property": ["r²SCAN+rVV10 single point with band energies, 4 runs (74 atoms, 18 k-points): from 16 s (bands at 50 k-points) to 73 s (bands at 320 k-points) on 16 vCPUs (AMD EPYC), summing to 3.2 min.", "BoltzTraP2, band interpolation and Boltzmann transport (74 atoms, 8 bands, 309 irreducible k-points): 4 s on 4 vCPUs (AMD EPYC).", "Together these used 52 vCPU-minutes."]}}